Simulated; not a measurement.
{"formula": "KBrO3", "space_group": "R3m", "property": "Pockels effect", "method": {"name": "r²SCAN perturbation theory for χ⁽²⁾, the Raman tensors, the Born charges and the vibrations at Γ, in a clamped cell at 0 K and at low optical frequency", "program": "The DFT code, with our own scripts for combining those by Veithen, Gonze and Ghosez's formula", "known_error": "In our tests on ten bulk crystals with gaps over 1.5 eV in r²SCAN, a main entry was typically 16% from the measured one and 0.6 to 1.3 times it, but three or four times off against films of AlN and GaN, and other entries were rougher."}, "notes": ["r is in Voigt's notation, with x along a and z along c. Symmetry gives the entries that aren't listed, and all change sign in the inverted crystal.", "Each largest value is over all polarisations of the light and directions of the field. The field's sense, which isn't given, is the one that makes r positive, and its parts' signs follow that.", "A field E changes the refractive index n by −n³rE/2.", "The remaining notes are on the crystal's structure and ground state.", "The gap in r²SCAN is typically 20 to 30% too narrow, by our tests."], "structure": {"cell": {"a": 5.955, "c": 8.268}, "sites": [["K", "3a", 0, 0, 0], ["Br", "3a", 0, 0, 0.4918], ["O", "9b", 0.1468, 0.8532, 0.4081]], "relaxed_in": "r²SCAN", "starting_structure": "a measured one from the Crystallography Open Database"}, "values": {"largest_r_pm_per_V": 3.98, "largest_n3r_pm_per_V": 16.1, "largest_n3r_over_the_permittivity_along_the_field_pm_per_V": 2.84, "of_the_largest_r": {"light_polarised": "along c", "field": "along c", "electrons_part_pm_per_V": 2.05, "ions_part_pm_per_V": 1.94, "clamped_permittivity_along_the_field": 5.46, "vibrations_that_give_most": [{"frequency_cm-1": 800, "part_pm_per_V": 0.85, "kinetic_energy": "89% on O and 11% on Br"}, {"frequency_cm-1": 418, "part_pm_per_V": 0.79, "kinetic_energy": "74% on O and 26% on Br"}, {"frequency_cm-1": 98, "part_pm_per_V": 0.29, "kinetic_energy": "77% on K and 15% on Br"}]}, "of_the_largest_n3r": {"light_polarised": "at θ = 36° from z and φ = 30° from x", "field": "at θ = 34° from z and φ = 30° from x", "refractive_index": 1.614, "r_pm_per_V": 3.83, "electrons_part_pm_per_V": 2.13, "ions_part_pm_per_V": 1.7, "vibrations_that_give_most": [{"frequency_cm-1": 767, "part_pm_per_V": 1.16, "kinetic_energy": "80% on O and 20% on Br"}, {"frequency_cm-1": 800, "part_pm_per_V": 0.71, "kinetic_energy": "89% on O and 11% on Br"}]}, "r_pm_per_V": {"r33": -3.98, "r51": -2.06, "r13": -1.68, "r22": 0.52}, "electrons_parts_pm_per_V": {"r33": -2.05, "r51": -1.21, "r13": -1.03, "r22": 0.42}, "ions_parts_pm_per_V": {"r33": -1.94, "r51": -0.85, "r13": -0.65, "r22": 0.1}, "refractive_indices_for_light_polarised": {"across c": 1.703, "along c": 1.571}}, "measured": ["The measured refractive index is 1.678, for light polarised in the basal plane, on a powder (Swanson et al., NBS Circular 539, 1957).", "An index that is measured with visible or near-infrared light lies above its long-wavelength limit, and the more so the nearer the light is to the gap.", "Measured: refractive index 1.54 (rhombohedral, single crystal, at 589 nm, along c).", "Measured: refractive index 1.599 (trigonal, at 589 nm, along c).", "Measured: refractive index 1.68 (rhombohedral, single crystal, at 589 nm, in the basal plane)."], "ground_state": {"method": "r²SCAN", "program": "dft", "energy_above_hull_meV_per_atom": 145, "magnetic_order": "none"}, "notes_on_the_results": {"notes": ["The electrons' response keeps r²SCAN's own gap, which is about 4.2 eV on its k-mesh, though a mesh can miss the band edges. The cell is clamped, as above its acoustic resonances, so the part that a piezoelectric strain adds is left out.", "The ratio of n³r to the clamped permittivity along the field is largest for about the same light and field as r."]}, "run_times": {"this_property": ["r²SCAN DFPT Raman tensors and χ⁽²⁾ with their ground state (5 atoms, 4×4×4 k-mesh, 6×6×6 k-mesh for the density and further k-points of its own for the field's response): 48 s on 16 vCPUs (Intel Xeon).", "r²SCAN DFPT Γ-point phonons, permittivity and Born charges with their ground state (5 atoms, 108 k-points, further k-points of its own for the field's response): 19 s on 4 vCPUs (AMD EPYC).", "Together these used 14 vCPU-minutes."]}}